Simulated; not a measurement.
{"formula": "NbVCo", "space_group": "Amm2", "property": "Bader charges", "method": {"name": "r²SCAN, with Bader's analysis of the density", "program": "our DFT code", "known_error": "In our tests on over 100 crystals, our DFT code's and VASP's mean charges of an element differed by 0.01 e in the median, and by about 0.3 e at most, in perchlorates, where our DFT code's match a calculation with all the electrons."}, "notes": ["Sites are numbered by element in the order of the structure's list, and are given only where an element's atoms differ by 0.05 e or more.", "A Bader charge is not an oxidation state: in a salt it's usually smaller, and in an alloy it also counts how the atoms share the space.", "Our own script averages the atoms' charges, and gives any maximum of the density on a bond between two like atoms of a non-metal or metalloid to those atoms.", "Electrons between the atoms, as in an electride, count as an atom's unless the density has a maximum there.", "The remaining notes are on the crystal's structure and ground state.", "r²SCAN puts the magnetic metals Cr, Fe and Co too low in energy beside many of their compounds, so one that has been made can seem unstable, most of all where that element is among its competing phases.", "r²SCAN can give a metal moments that are too large, or that the real one lacks, and can choose the wrong order."], "structure": {"cell": {"a": 8.03, "b": 4.95, "c": 8.408}, "sites": [["Nb", "4c", 0.1951, 0, 0], ["Nb", "4c", 0.315, 0, 0.3351], ["V", "2a", 0, 0, 0.494], ["V", "2b", 0.5, 0, 0.8261], ["V", "4d", 0, 0.246, 0.2484], ["Co", "4c", 0.2543, 0, 0.6636], ["Co", "4e", 0.5, 0.2442, 0.0763]], "relaxed_in": "r²SCAN", "starting_structure": "a calculated one from the Materials Project"}, "values": {"mean_charges_e": {"Nb": 0.66, "V": 0.26, "Co": -0.92}, "charges_of_unlike_sites_e": {"Nb1": 0.64, "Nb2": 0.69, "V1": 0.12, "V2": 0.61, "V3": 0.16, "Co1": -1.07, "Co2": -0.77}, "mean_basin_volumes_Å3": {"Nb": 15.6, "V": 12.0, "Co": 14.2}}, "ground_state": {"method": "r²SCAN", "program": "our DFT code", "energy_above_hull_meV_per_atom": 21, "magnetic_order": "antiferromagnetic"}, "run_times": {"this_property": ["Our DFT code, r²SCAN single point with Bader charges (24 atoms, 300 k-points, spin-polarised): 2.8 min on 16 vCPUs (AMD EPYC)."]}}